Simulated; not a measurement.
{"formula": "BaZnP2O7", "space_group": "P-1", "property": "point defect", "of": {"defect": "interstitial Zn"}, "method": {"name": "r²SCAN supercell at one k-point, searched from several starting structures in PBEsol, relaxed in VASP, given its energies by single points in our DFT code, corrected for its size, and set against HSE06's band edges", "program": "VASP 6.6.1 for the supercells' structures, with our DFT code for their energies, our DFT code for the band edges and the permittivity, and pydefect 0.10.1 for the correction", "known_error": "This sort of defect wasn't checked systematically, but donors' levels deeper than 0.1 eV were 0.4 eV from measured ones on average, and anion vacancies' 0.6 eV; formation energies were 0.5 eV off for Schottky and Frenkel pairs, nearly all in halides, and a like calculation of neutral oxygen vacancies was 0.8 eV off. All those tests but the oxygen vacancies' had VASP's energies for the supercells, and not our DFT code's. The cells weren't relaxed again in our DFT code, which would usually change the energies only slightly. A capture's relaxation and emission peak are more sensitive to that."}, "notes": ["Charges from +2 to 0 were calculated, in a supercell of 88 atoms whose images lie 10.3 Å apart. There, at one mean-value k-point, away from Γ, VASP relaxed eight defect structures with PBEsol, and then, with r²SCAN, the best at each charge that the defect held. A relaxation stops, often at its first step in the second functional, once it is predicted to gain under 4 meV more in the first or 8 meV in the second, and that gain is counted. One that runs out of steps may have up to 50 meV left. The size correction (after Kumagai and Oba) uses a static permittivity of 7.0 to 10.5 by axis.", "The remaining notes are on the crystal's structure and ground state.", "The gap in r²SCAN is typically 20 to 30% too narrow, by our tests."], "caution": "Some of these results are doubtful; see the notes after them.", "structure": {"cell": {"a": 5.311, "b": 7.357, "c": 7.595, "alpha": 102.57, "beta": 92.5, "gamma": 94.11}, "sites": [["Ba", "2i", 0.2018, 0.2765, 0.4317], ["Zn", "2i", 0.2007, 0.1119, 0.8946], ["P", "2i", 0.2972, 0.7689, 0.2855], ["P", "2i", 0.2949, 0.6887, 0.8998], ["O", "2i", 0.0677, 0.8857, 0.2974], ["O", "2i", 0.1112, 0.8447, 0.9061], ["O", "2i", 0.2153, 0.5218, 0.7534], ["O", "2i", 0.2702, 0.6275, 0.0901], ["O", "2i", 0.2951, 0.6521, 0.426], ["O", "2i", 0.4315, 0.2311, 0.1031], ["O", "2i", 0.4559, 0.1087, 0.7033]], "relaxed_in": "r²SCAN", "starting_structure": "a measured one from the Crystallography Open Database"}, "values": {"host_band_gap_eV": 6.51, "stable_charges": [2, 0], "further_charges_may_be_stable": true, "transition_levels": [{"charges": "+2/0", "above_valence_band_eV": 3.92, "below_conduction_band_eV": 2.59}], "formation_energy_with_fermi_level_at_valence_band_top_eV": {"+2": -4.14, "+1": -0.08, "0": 3.69}, "formation_energy_with_fermi_level_in_mid_gap_eV": 2.37, "growth_for_these_energies": {"favours_the_defect": "most", "chemical_potentials_from_elements_at_0_K_eV": {"Zn": -0.42}, "in_equilibrium_with": ["solid BaZn₂(PO₄)₂ from the Materials Project", "solid Ba₂P₂O₇ from the Materials Project", "solid ZnP₂ from the Materials Project"]}, "opposite_growth": {"chemical_potentials_from_elements_at_0_K_eV": {"Zn": -3.14}, "in_equilibrium_with": ["O₂ gas at 1000 K and 1 bar", "solid BaP₂O₆ from the Materials Project"], "adds_to_formation_energy_eV": 2.72}, "capture_of_a_carrier": {"charge_before": 0, "captures": "hole", "zero_phonon_line_eV": 3.77, "relaxation_energy_eV": 1.35, "mean_phonon_energy_meV": 60, "huang_rhys_factor": 22.7, "classical_barrier_to_nonradiative_capture_eV": 1.08, "emission_peak_if_radiative_eV": 2.42, "emission_width_at_300_K_eV": 0.74}}, "ground_state": {"method": "r²SCAN", "program": "our DFT code", "energy_above_hull_meV_per_atom": 0, "magnetic_order": "none"}, "notes_on_the_results": {"notes": ["Aligned by the mean electrostatic potential, HSE06's valence-band top lies 0.87 eV below r²SCAN's, and its conduction-band bottom 0.40 eV above r²SCAN's, whose gap is 5.24 eV with the supercell's settings. Unless it is said below, a deep level stays put while those edges move, so its depth changes by that edge's shift.", "The formation energies and levels are from single points in our DFT code with r²SCAN, at the same k-point, on the structures that VASP relaxed: the perfect cell's and the defect's at charges of +2, +1 and 0. The elements' energies are our DFT code's too, as the chemical potentials are. The structures, the spins, the orbitals that decide which states count and the relaxation that follows a capture are VASP's. So are r²SCAN's own gap and band edges above, and the energy by which the perfect crystal traps a carrier, which therefore compares only roughly with the energies here.", "The level (+2/0) takes more than one electron at once (negative U), and there the charge +1 lies 0.14 eV higher.", "At a charge of +2, it has 4 O at 1.87 to 2.22 Å, and one Zn atom has moved 1.3 Å away from it. At a charge of 0, it has 2 O at 2.03 to 2.13 Å and 1 Zn at 2.22 Å.", "From its element at 0 K, whatever else that would form, it costs 0.42 eV less.", "At a charge of 0 the defect can capture a hole from the valence-band top, which frees 3.77 eV. The atoms then move, by 4.7 amu^½ Å in mass-weighted distance, and give 1.35 eV to phonons, so the emission peaks at 2.42 eV. Of that relaxation, 0.41 eV is the correction for the cell's size, mostly for the ions' polarisation beyond it. The motion and its forces are only those within the cell. By the forces that set off that motion, the phonons' mean energy is 60 meV, and so the Huang–Rhys factor is 23. That makes the band 0.67 eV wide at half its height in the cold, and 0.74 eV at 300 K. The two states' parabolas cross 1.1 eV up, which is the classical barrier to capture without light. Any error in HSE06's gap passes into these energies. This capture is at the level (+1/0), 3.77 eV above the valence-band top and 2.74 eV below the conduction-band bottom. That isn't among the levels above, since the state at a charge of +1 misses being stable by 0.14 eV where it comes nearest. In that state, with one unpaired electron and 60% of the atoms' spin on two Zn, it has 4 O at 2.00 to 2.42 Å and 1 Zn at 2.36 Å. Stiff modes rule the phonons' mean energy, so the Huang–Rhys factor is a lower bound. The hole is taken from its band's edge, though by this method it first traps itself in this crystal, by 0.73 eV, which would lower the zero-phonon line by as much. In our tests in GaN, this method's emission peaks were 0.15 to 0.9 eV too low.", "No run was made at a negative charge, since the search stops where PBEsol shows no level of the defect's own for more electrons, so such a state isn't ruled out.", "O₂ is taken as no richer than at 1000 K and 1 bar, and all else is at 0 K. With the Fermi level less than 2.07 eV above the valence-band top its energy is below zero, so it would form until it had pushed the Fermi level back.", "Each charge's spin was chosen at a k-point that splits degenerate levels, and in PBEsol unless another came close there, so a higher one may be the true one. Only its likeliest places were calculated, so a lower one may have been missed. Only the nearest neighbours are listed, so longer bonds may be left out. HSE06 often makes so wide a gap too narrow, by a few tenths of an eV or, in the widest, by over 2 eV, so levels may lie further from one edge or both than is given, and one just inside the true gap may be missed. The edges' error also passes into the formation energies of charged states, and of those with a shallow or localised carrier."]}, "run_times": {"this_property": ["Our DFT code, r²SCAN single point (22 atoms, 36 k-points): 15 s on 4 vCPUs (AMD EPYC).", "Our DFT code, HSE06 single point with band energies (22 atoms, 24 k-points, bands at 1 k-point): 89 s on 16 vCPUs (AMD EPYC).", "Our DFT code, r²SCAN single point with band energies (22 atoms, 72 k-points, bands at 4 k-points): 10 s on 16 vCPUs (AMD EPYC).", "Our DFT code, r²SCAN DFPT Γ-point phonons, permittivity and Born charges with their ground state (22 atoms, 36 k-points, further k-points of its own for the field's response): 50 s on 16 vCPUs (AMD EPYC).", "pydefect, finite-size charge corrections, 10 runs: 2 to 3 s each on 4 vCPUs (Intel Xeon), summing to 21 s.", "Our DFT code, r²SCAN single point, 4 runs (1 k-point): from 39 s (89 atoms) to 96 s (88 atoms) on 4 vCPUs (Intel Xeon), summing to 4.3 min.", "Its runs, timed or not, include those on the perfect crystal, and any on an element, but not those behind its hull of competing phases."]}}